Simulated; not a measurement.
{"step": "N2O* → N2* + O*", "covered_by": "Cl*, 6 in the cell, or 5.9 a nm²", "face": "Ru(0001)", "about": "Part of a network of reactions for the thermal atomic layer deposition of Ru on itself. The slab was cut from the crystal at rev-vdW-DF2's lattice (a = 2.711, c = 4.276 Å), and is 6.4 Å thick, with its lowest 50% of atoms held. In rev-vdW-DF2's tests of this slab with Cl, CO and an adatom, a finer k-mesh than the energies' moved an energy of adsorption by up to 0.01 eV (0.5%), a wider cell (where the site was the same) by 0.01 eV (0.6%), and more held layers by 0.07 eV (3.3%), where the percentages are of those energies' mean size.", "method": "Plane-wave PAW DFT in our DFT code. rev-vdW-DF2 made the structures and vibrations, from starts that learned potentials proposed, and r²SCAN+rVV10, optB88-vdW and RPBE are single points on those structures. optB88-vdW is close kin to rev-vdW-DF2, so their agreement shows little. RPBE has no dispersion, so it binds large fragments too weakly, to the slab and to each other. A star marks what is adsorbed. Energies are electronic, with no zero-point energy unless they say so. PET-MAD ran with D3 dispersion. The slab is Ru64, with its lowest 32 atoms held, in a cell of 1.02 nm² by 22.5 Å, with a dipole correction. Its k-mesh is 2×2 shifted for structures and 3×3 shifted for energies, which are extrapolated from a Gaussian smearing of 0.2 eV. Each energy had a search for lower electronic states. rev-vdW-DF2's also tested for a magnet, and the other methods have spin only where it found one. In a bond or a structure the slab's atoms are marked (s) and the layer's (l), and z is from the slab's highest atom under the layer alone. Atoms count as bonded within 1.22 times the sum of their covalent radii plus 0.1 Å, and hollows of different stacking aren't told apart. Wavenumbers are with the slab held still, so by the reduced mass the stretch of a bond to one of its atoms is too low, by up to about half where that atom is much the lighter. The layer is held still too, so the stretch of a heavy atom's bond to one of its light atoms can be several times too low. The layer's copies are spectators, and whatever the equation names is added to them. Every structure has that same count, which stay whole on the slab but are arranged anew, and its energy is taken against the layer alone, as its own search arranged it, which needn't be the lowest way. What is added can squeeze the spectators into the rest of a small cell, which can cost more than on a wide face at this coverage. Only a metal atom that is added, bare or in a complex, may bond to spectators, and not if one of its ligands is their like. Any other bond to one counts as another species, and so as another step. Whether such a layer would form, or last at a process's temperature, isn't tested here. Each reactant and product is at its lowest found, in a cell of its own with the whole layer. But N2O* was sought by landing the free molecule, so a lower form may lie behind a barrier. A path may pass through such a form, and the values still count from the given one.", "the_layer_alone_in_rev-vdW-DF2": {"copies_by_their_bonds": {"Cl to 3 Ru": 4, "Cl to 2 Ru": 2}}, "search": "The learned potential PET-MAD began 18 scans and 40 guesses with the bonds half made, tried tops in 64 further arrangements of the spectators, and refined the lowest. DFT tried 3 of its lowest paths, and a lower one may exist. Moves between sites, of the spectators too, are taken to be faster than the step.", "known_errors": ["Against 15 barriers of small molecules on Ru, Rh, Ir and NiAl, derived from measurements (three are those of functionals that match molecular beams, one of them RPBE), the mean absolute error was 0.41 eV (46% of the mean size) in rev-vdW-DF2, 0.50 (55%) in r²SCAN+rVV10, 0.35 (39%) in optB88-vdW and 0.16 (18%) in RPBE. On average rev-vdW-DF2 put the 7 from the gas 0.56 eV (77%) too low, the 5 splittings on the surface 0.29 eV (31%) too low and the 3 recombinations 0.28 eV (22%) too high. In rev-vdW-DF2, 29 differences between them of over 0.2 eV (0.87 on average) were 58% off, and 86% had the right sign. So rev-vdW-DF2 missed our pass mark (0.2 eV and 25%, with differences under 50% off and 85% right in sign). RPBE met it. Trends between faces are barely tested. No measured case had a halogen, a precursor or a large ligand, or was on Mo or a silicide.", "That check is of clean faces. Among spectators only two values were checked, water's binding among O on Ru and CO's barrier to burning among O on Rh (with 0.44 of a layer, against the measured 0.5), and the mean absolute error was 0.18 eV (20% of the mean size) in rev-vdW-DF2, 0.33 (37%) in r²SCAN+rVV10, 0.18 (21%) in optB88-vdW and 0.27 (30%) in RPBE. These are too few for a pass.", "A lower arrangement may exist. A fragment that is no step's reactant has seldom had such a start.", "Of 161 random states and tops on covered faces, a search twice as long from another seed found one lower by over 0.1 eV for 29 (18%), by 1.12 eV at most, and only a higher one for 25. It found one for 1 of the 2 that had none.", "In 14 random cases with no spin in the narrower cells, VASP's r²SCAN+rVV10 gave the saddles' heights over their two ends within 0.008 eV of this program's on average (1.0% of their mean size), and 0.04 eV at worst."], "outcome": "The top is a saddle that was converged on DFT's forces, with a negative curvature along its mode. DFT relaxations from its two sides gave the structures before and after it. Those could stop at 0.05 eV/Å, so either may be a shelf and no true minimum. The saddle's mode hardly changes the reacting N–O distance, so it's mainly another motion, such as a turn, a slide or an approach to the slab.", "top_above_the_reactants_eV": {"covered": {"rev-vdW-DF2": 0.76, "r²SCAN+rVV10": 0.85, "optB88-vdW": 0.73, "RPBE": 1.06, "range": "0.33 eV, 39% of their mean size (0.12 eV without RPBE)"}, "clean": {"rev-vdW-DF2": 0.04, "r²SCAN+rVV10": 0.02, "optB88-vdW": 0.04, "RPBE": 0.08}}, "top_above_the_free_molecule_eV": {"covered": {"rev-vdW-DF2": 0.05, "r²SCAN+rVV10": 0.05, "optB88-vdW": -0.05, "RPBE": 0.9, "range": "0.95 eV, 362% of their mean size (0.10 eV without RPBE)", "signs": "differ"}, "clean": {"rev-vdW-DF2": -1.21, "r²SCAN+rVV10": -1.44, "optB88-vdW": -1.17, "RPBE": -0.12}}, "top_above_the_products_eV": {"covered": {"rev-vdW-DF2": 3.67, "r²SCAN+rVV10": 3.96, "optB88-vdW": 3.75, "RPBE": 3.64, "range": "0.32 eV, 9% of their mean size (0.29 eV without RPBE)"}, "clean": {"rev-vdW-DF2": 2.87, "r²SCAN+rVV10": 3.02, "optB88-vdW": 2.99, "RPBE": 3.12}}, "reaction_energy_eV": {"covered": {"rev-vdW-DF2": -2.91, "r²SCAN+rVV10": -3.11, "optB88-vdW": -3.02, "RPBE": -2.57, "range": "0.54 eV, 19% of their mean size (0.20 eV without RPBE)", "signs": "agree"}, "clean": {"rev-vdW-DF2": -2.83, "r²SCAN+rVV10": -2.99, "optB88-vdW": -2.95, "RPBE": -3.04}}, "rise_of_the_top_from_the_clean_face_eV": {"rev-vdW-DF2": 1.26, "r²SCAN+rVV10": 1.49, "optB88-vdW": 1.12, "RPBE": 1.02, "range": "0.47 eV, 38% of their mean size (0.37 eV without RPBE)", "signs": "agree"}, "entrance": "PET-MAD pressed the molecule through the layer onto the slab and lifted it off in several ways, and DFT relaxed only the highest point of the lowest one or two, with the height of its centre held and springs that keep its bonds from stretching far, which can raise it. A point whose layer then moved by over 0.8 Å is passed over, so the easiest way in may be lower. It lay 2.5 Å from the slab, and at -0.34 eV against the free molecule in rev-vdW-DF2. So no clear barrier over the gas was seen, but the potential may hide one further in. The layer moved by up to 0.8 Å in that relaxation, so a point further in may lie higher.", "rates": {"about": "By transition-state theory, at kT/h over the highest in free energy of the top and the two sides, with no tunnelling, diffusion or count of equivalent paths. Where two fragments meet, a constant is per site, and is to be multiplied by both coverages. The adsorbate's atoms vibrate harmonically on a rigid slab, with imaginary modes and those under 50 cm⁻¹ raised to that, which understates the entropy of what is loosely bound. They leave out the layer's own vibrations and the entropy of its arrangements.", "°C": [200, 300, 400], "forward": {"rev-vdW-DF2_zero_point_change_to_the_top_eV": -0.05, "rev-vdW-DF2_prefactor_over_the_top_at_300_°C_per_s": "1.3e+12", "log10_rate_constant_per_s": {"rev-vdW-DF2": [4.6, 5.9, 6.8], "r²SCAN+rVV10": [3.6, 5.1, 6.2], "optB88-vdW": [4.9, 6.1, 7.1], "RPBE": [1.3, 3.2, 4.5], "range": [3.6, 2.9, 2.6], "range_without_RPBE": [1.3, 1.0, 0.9]}}, "backward": {"rev-vdW-DF2_zero_point_change_to_the_top_eV": -0.02, "rev-vdW-DF2_prefactor_over_the_top_at_300_°C_per_s": "6.3e+12", "log10_rate_constant_per_s": {"rev-vdW-DF2": [-26.1, -19.3, -14.5], "r²SCAN+rVV10": [-29.2, -21.9, -16.7], "optB88-vdW": [-27.0, -20.0, -15.1], "RPBE": [-25.8, -19.0, -14.3], "range": [3.4, 2.9, 2.4], "range_without_RPBE": [3.1, 2.6, 2.2]}}, "from_the_gas": {"about": "Of an ideal gas that is trapped at every collision, and then either leaves or takes this step, on 15 sites a nm². It assumes a free way to where the path begins, which may be a ready hole in the layer, so the real chance may be orders of magnitude lower.", "collisions_per_site_and_s_at_10_Pa": [12000.0, 11000.0, 10000.0], "log10_chance_per_collision_if_the_way_in_is_free": {"rev-vdW-DF2": [-3.8, -3.6, -3.5], "r²SCAN+rVV10": [-3.8, -3.7, -3.5], "optB88-vdW": [-2.7, -2.7, -2.7], "RPBE": [-12.9, -11.1, -9.8], "range": [10.2, 8.4, 7.1], "range_without_RPBE": [1.1, 1.0, 0.8]}}}, "in_rev-vdW-DF2": {"apart": {"N2O*": "N to 1 Ru", "N2*": "N to 1 Ru", "O*": "O to 3 Ru"}, "along_the_path": {"before": {"eV_against_the_top_on_the_structures_mesh": -0.71, "parting_N2–O3_Å": 1.19, "bonded": "N to 1 Ru"}, "top": {"eV_against_the_top_on_the_structures_mesh": 0.0, "parting_N2–O3_Å": 1.24, "bonded": "N to 1 Ru"}, "after": {"eV_against_the_top_on_the_structures_mesh": -3.0, "parting_N2–O3_Å": 3.61, "bonded": "N to 1 Ru; O to 3 Ru"}}, "at_the_top": {"bonds_to_the_slab_Å": {"N1–Ru(s)": [2.1]}, "own_bonds_Å": {"N1–N2": 1.18, "N2–O3": 1.24}, "bader_charge_e": -0.43, "bader_charges_e": {"N1": -0.23, "N2": 0.24, "O3": -0.45}, "work_function_eV": {"the_layer_alone": 5.26, "with_it": 5.53}, "wavenumbers_cm-1": "149i 92 125 145 234 353 443 1123 1807", "to_the_nearest_spectators_Å": ["O3–Cl(l) 2.96", "O3–Cl(l) 3.14", "N1–Cl(l) 3.33"], "structure_Å": "N1 0.00 0.00 2.12; N2 -0.06 -0.99 2.75; O3 -0.16 -2.22 2.60; Ru(s) 0.06 0.12 0.03; Cl(l) -2.87 -3.19 1.94; Cl(l) 2.94 -2.20 2.05; Cl(l) 2.83 1.74 1.92"}}, "doubts": ["Some of these results are doubtful; see the notes after them."], "notes_on_the_results": {"doubts": ["In rev-vdW-DF2 2 of 5 starts of N2O* on the clean face didn't stay as they were. The lowest of those became N2* + O*, 2.79 eV below the given state, which may be short-lived."]}, "run_times": ["a search for a fragment's layers with the learned potential PET-MAD (77 atoms): 969 s on 16 vCPUs (AMD EPYC).", "anneals by molecular dynamics, and relaxations with a learned potential, and not DFT (70 atoms): 92 s on one shared H100.", "relaxations with a learned potential, and not DFT (70 atoms): 1 s on one shared H100.", "rev-vdW-DF2 relaxation of a slab in our DFT code, 4 runs (70 atoms): 33 to 39 s each on 16 vCPUs (AMD EPYC).", "rev-vdW-DF2 single point on a slab in our DFT code, with a search for lower electronic states, 3 runs (70 to 73 atoms): 41 to 233 s each on 16 vCPUs (AMD EPYC, Intel Xeon).", "a search for a fragment's poses with the learned potential PET-MAD (67 atoms): 562 s on 16 vCPUs (AMD EPYC).", "a search for a step's saddles with the learned potential PET-MAD, 2 runs (67 to 73 atoms): 1,033 to 1,170 s each on 16 vCPUs (AMD EPYC, Intel Xeon).", "a search for a fragment's poses among spectators with the learned potential PET-MAD (73 atoms): 995 s on 16 vCPUs (Intel Xeon).", "rev-vdW-DF2 search for a saddle and its ends in our DFT code, with the learned potential PET-MAD choosing the steps (73 atoms): 1,581 s on 16 vCPUs (AMD EPYC).", "r²SCAN+rVV10 single point on a slab in our DFT code, with a search for lower electronic states, 2 runs (70 to 73 atoms): 155 to 159 s each on 16 vCPUs (AMD EPYC, Intel Xeon).", "optB88-vdW single point on a slab in our DFT code, with a search for lower electronic states, 2 runs (70 to 73 atoms): 41 to 43 s each on 16 vCPUs (AMD EPYC).", "RPBE single point on a slab in our DFT code, with a search for lower electronic states, 2 runs (70 to 73 atoms): 26 to 42 s each on 16 vCPUs (AMD EPYC, Intel Xeon).", "rev-vdW-DF2 force constants of an adsorbate by finite differences in our DFT code (73 atoms): 372 s on 16 vCPUs (Intel Xeon)."]}